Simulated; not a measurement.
{"formula": "MgBeSi2P4", "space_group": "I-4", "property": "point defect", "of": {"defect": "Al on Mg's site"}, "method": {"name": "r²SCAN supercell at one k-point, searched from several starting structures in PBEsol, corrected for its size, and set against HSE06's band edges", "program": "VASP 6.6.1, with our DFT code for the band edges and the permittivity, and pydefect 0.10.1 for the correction", "known_error": "Twenty donors' levels were 0.15 eV from measured ones on average, but the seven deeper than 0.1 eV were 0.4 off and the worst 1.4; formation energies were 0.5 eV off for Schottky and Frenkel pairs, nearly all in halides, and a like calculation of neutral oxygen vacancies was 0.8 eV off."}, "notes": ["Charges from +1 to −1 were calculated, in a supercell of 48 atoms whose images lie 10.0 Å apart. There, at one mean-value k-point, away from Γ, VASP relaxed nine defect structures with PBEsol, and then, with r²SCAN, the best at each charge that the defect held. A relaxation stops, often at its first step in the second functional, once it is predicted to gain under 4 meV more in the first or 8 meV in the second, and that gain is counted. One that runs out of steps may have up to 50 meV left. The size correction (after Kumagai and Oba) uses a static permittivity of 10.1 to 10.4 by axis.", "Only the nearest neighbours are listed, so longer bonds may be left out.", "The remaining notes are on the crystal's structure and ground state.", "The gap in r²SCAN is typically 20 to 30% too narrow, by our tests."], "caution": "Some of these results are doubtful; see the notes after them.", "values": {"host_band_gap_eV": 1.98, "stable_charges": [1, 0], "transition_levels": [{"charges": "+1/0", "above_valence_band_eV": 1.93, "below_conduction_band_eV": 0.05, "kind": "shallow donor"}], "formation_energy_with_fermi_level_at_valence_band_top_eV": {"+1": -1.56, "0": 0.36}, "formation_energy_with_fermi_level_in_mid_gap_eV": -0.58, "growth_for_these_energies": {"favours_the_defect": "most", "chemical_potentials_from_elements_at_0_K_eV": {"Al": -1.13, "Mg": -1.38}, "in_equilibrium_with": ["the phases into which the crystal would decompose, in its place", "solid MgSiP₂ from the Materials Project", "solid AlP from the Materials Project", "solid SiP from the Materials Project"]}}, "structure": {"cell": {"a": 5.368, "c": 10.417}, "sites": [["Mg", "2a", 0, 0, 0], ["Be", "2c", 0, 0.5, 0.25], ["Si", "2b", 0, 0, 0.5], ["Si", "2d", 0, 0.5, 0.75], ["P", "8g", 0.2288, 0.2354, 0.3657]], "relaxed_in": "r²SCAN", "starting_structure": "a calculated one from the Open Quantum Materials Database"}, "ground_state": {"method": "r²SCAN", "program": "our DFT code", "energy_above_hull_meV_per_atom": 54, "magnetic_order": "none"}, "notes_on_the_results": {"notes": ["Aligned by the mean electrostatic potential, HSE06's valence-band top lies 0.33 eV below r²SCAN's, and its conduction-band bottom 0.07 eV above r²SCAN's, whose gap is 1.58 eV with the supercell's settings. Unless it is said below, a deep level stays put while those edges move, so its depth changes by that edge's shift.", "The level (+1/0) is shallow: no deeper state of its electron was found by a search that began in PBEsol, and a hydrogen-like model with a calculated band mass of 0.39 free-electron masses binds it by roughly 0.051 eV.", "At a charge of +1, it has 4 P at 2.37 Å, where Mg had 4 P at 2.47 Å.", "These energies put the crystal 54 meV per atom above its competing phases of other formulas, so it is taken as level with them, which narrows the chemical potentials' range or fixes them.", "At a charge of −1 the extra electrons spread widely from each of the search's usual starting structures that settled in PBEsol, whose conduction band lies too low. So three distorted starting structures were relaxed again at a k-point where that band lies 0.21 eV higher. None gave a settled structure with those electrons localised in the gap. A DX centre isn't ruled out.", "With the Fermi level less than 1.56 eV above the valence-band top its energy is below zero, so it would form until it had pushed the Fermi level back. No growth is in equilibrium with so unstable a crystal. Its own atoms' chemical potentials are on average 0.05 eV higher than those that are used, and one element's may be many times that, which would shift the formation energies, but not the levels."]}, "run_times": {"this_property": ["Our DFT code, r²SCAN single point (8 atoms, 75 k-points): 4 s on 4 vCPUs (Intel Xeon 6975P-C).", "Our DFT code, HSE06 single point with band energies (8 atoms, 75 k-points, bands at 4 k-points): 44 s on 16 vCPUs (Intel Xeon).", "Our DFT code, r²SCAN single point with band energies (8 atoms, 128 k-points, bands at 4 k-points): 4 s on 4 vCPUs (AMD EPYC 9R45).", "Our DFT code, r²SCAN DFPT Γ-point phonons, permittivity and Born charges with their ground state (8 atoms, 5×5×5 k-mesh, further k-points of its own for the field's response): 52 s on 4 vCPUs (Intel Xeon 6975P-C).", "pydefect, finite-size charge corrections, 8 runs: 2 to 3 s each on 4 vCPUs (AMD EPYC), summing to 17 s.", "Its runs, timed or not, include those on the perfect crystal, and any on an element, but not those behind its hull of competing phases."]}}